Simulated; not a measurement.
{"film": "borosilicate glass with four B to 15 Si", "gas": "O₂", "method": "Plane-wave PAW DFT in VASP 6.6.1, at Γ, in fixed periodic cells with one neutral molecule or atom of the gas. The learned potential PET-MAD-S 1.6, with D3, proposed the sites and paths, and chose the optimiser's steps. It knows no spin, so it was shown N₂ in place of O₂. The search can therefore miss places where O₂ takes an electron from the film or reacts with it. Any structure here was then relaxed on r²SCAN+rVV10's own forces, with a cutoff of 400 eV and VASP's standard PAW datasets for most non-metals. Those settings also gave the vibrations, and leave multiple bonds such as N₂'s about 1% too long. Energies are single points at those structures, with more accurate datasets and a cutoff of 600 eV, in r²SCAN+rVV10, rev-vdW-DF2, PBE0-D3(BJ) and r²SCAN. The last lacks long-range dispersion, and any of them may prefer another site or path than the first's. O₂ is held in its triplet. Energies have no zero-point or thermal term, unless they say so.", "cells": "The film is modelled by 5 periodic cells, with no surface, which were chosen from 12 for a low energy and a wide gap. Each was built from chosen groups, with no dangling bond, by Wooten, Winer and Weaire's bond switching on our own rough springs, at a chosen 2.12 g/cm³, so its chemistry is assumed, and a deposited film has more defects. The learned potential PET-MAD-S 1.6 then relaxed each, with or without a brief anneal, and kept whichever of 40 or more local disturbances lowered it, and r²SCAN+rVV10 relaxed it to zero stress. This case tried 5 of them, with their atoms relaxed again in VASP.", "check_against_measurements": "This case has no verdict of its own. r²SCAN+rVV10's medians, with zero-point energy, were compared with measurements by marks that were set beforehand. Plain, melt-quenched amorphous SiO₂ passes, against silica glass. For He, Ne, H₂, O₂, Ar and N₂ the barriers to diffusion are off by 0.11 eV (14%) on average, and the permeabilities, at 200 to 1,000 °C, by a factor of 5. With Kr too, the permeabilities' activation energies are off by 0.16 eV (19%). Ar's barriers are too high, and O₂'s and N₂'s too low. SiO₂ of ordinary density that was built by bond switching is too open: its permeabilities are about 30 times too high, and their activation energies just miss their mark of 25%. A looser set of four barriers to diffusion, whose real films may differ from these cells, is off by 44%, and misses its mark of 35%. He's in amorphous ZrSiO₄ is within 1%, and water's is too low by under 10% in SiO₂ and by about a quarter in porous SiCOH, but H₂'s in hydrogenated carbon is six times too high. Against membranes that probably have pores or defects, with no mark, the activation energies of He and H₂ in SiC:H are six to eight times too high, and in the most methylated SiCOH, He's is about 20% too high and CO₂'s a third of the measured one. So a deposited film may pass a gas far more easily than these cells do.", "known_errors": "These are of the barrier to permeation in r²SCAN+rVV10, with percentages of the values' mean size. A case's cells scatter by 0.42 eV (37%) on average, as a standard deviation, so a median of five is itself rough. In cells of 22 films, nearly all of light elements, eight k-points or single points in a second code (our DFT code) each moved it by under 0.01 eV (under 1%) on average. Relaxing at the final settings moved it by 0.02 eV (1%), mostly through one cell that fell by a fifth. In the learned potential, eight copies of the cell with one molecule lowered it by 0.04 eV (3%) on average, and by up to 0.12 eV, in the 20 that converged. A harder search from another seed gave the same value, to 0.03 eV, in 24 of 28 cells, a lower one in two, a higher one in one, and no path in one. ", "film_alone": {"atoms_in_a_cell": {"Si": 30, "B": 8, "O": 72}, "density_g_per_cm3": 2.19, "median_gap_at_Γ_eV": {"r²SCAN+rVV10": 6.21, "rev-vdW-DF2": 5.44, "PBE0-D3(BJ)": 8.28, "r²SCAN": 6.35}}, "definitions": "A cell's path is the lowest that was found on which the gas can go on without end, in any one direction, through the periodic film. A window is a narrow place between two voids, and a top is a maximum of the energy along a path. The barrier to permeation is the highest top's energy minus the free gas's, and is negative where the whole path lies below that. The barrier to diffusion is that top's energy minus the cell's lowest site's, for a gas that has come to equilibrium among the sites. The gas has to stay whole, with no new covalent bond, though it may bind to a metal's ion, and H₂O, NH₃, HF and H₂ to any cation. Nothing here includes pinholes, cracks, grain boundaries, pores wider than a cell or transport after a reaction, any of which can carry far more in a real film. The potential searched the windows, dropping any hop in which the gas reacts, and it alone shows that a path joins up. DFT converged those of its tops that could be the highest, and their rivals, and then relaxed to both sides of the highest. A ring is a loop of the film's bonds at that top. The gas is followed in straight lines from the top to the minima on both sides, and may cross the smallest ring well before or after the top, which counts only if that ring is still whole. A larger ring is also named if one was found around the gas at the top. A top's lowest vibration is taken for the one along the path, and is left out. The gas's vibrations are harmonic, with the film held. One whose force constant is negative or under 0.05 eV/Å² is listed as soft, and is raised to that wherever it's used. The film's strain energy is that of its atoms as they stand, with the gas taken away, minus the relaxed film's. Two of the film's atoms count as bonded up to 0.33 Å beyond their covalent radii's sum, but not a metal to a metal, Si or Ge, nor two cations that only share an edge. A bond is listed as broken or made only if their distance also changes by more than 0.5 Å.", "cells_with_a_value": 5, "median_barrier_to_permeation_eV": {"r²SCAN+rVV10": 0.48, "rev-vdW-DF2": 0.65, "PBE0-D3(BJ)": 0.72, "r²SCAN": 0.73}, "methods_with_dispersion_agree_on_that": {"on_the_sign": true, "spread_eV": 0.24, "as_a_percent_of_r²SCAN+rVV10's": 50}, "median_barrier_to_diffusion_eV": {"r²SCAN+rVV10": 0.77, "rev-vdW-DF2": 0.93, "PBE0-D3(BJ)": 0.94, "r²SCAN": 0.84}, "r²SCAN+rVV10's_medians_with_the_gas's_zero-point_energy_eV": {"permeation": 0.52, "diffusion": 0.8}, "rough_permeability": {"about": "By transition-state theory at each cell's highest top alone: (kT/h) × (q_top/q_gas) × exp(−E/kT) × L²/(3V) ÷ RT. E is the barrier to permeation with no zero-point energy, L the path's repeat and V the cell's volume. q_top is the partition function of the gas's vibrations there, less the lowest, and q_gas the free ideal gas's in a unit volume, both from the bottoms of their wells. Every method takes r²SCAN+rVV10's vibrations. For a dilute gas, the flux through a film is this times the difference in pressure, divided by the thickness. It leaves out other paths and tops, tunnelling, the film's own motion and any change in the film on heating. It's therefore uncertain by a power of ten at best, and by many where the barrier is high, the film is cold or the cells differ.", "median_log10_of_mol_per_m_s_Pa": {"25 °C": {"r²SCAN+rVV10": -24.1, "rev-vdW-DF2": -26.5, "PBE0-D3(BJ)": -28.1, "r²SCAN": -28.3}, "200 °C": {"r²SCAN+rVV10": -20.7, "rev-vdW-DF2": -22.1, "PBE0-D3(BJ)": -23.3, "r²SCAN": -23.4}, "400 °C": {"r²SCAN+rVV10": -19.0, "rev-vdW-DF2": -19.8, "PBE0-D3(BJ)": -20.8, "r²SCAN": -20.8}, "900 °C": {"r²SCAN+rVV10": -17.1, "rev-vdW-DF2": -17.5, "PBE0-D3(BJ)": -18.1, "r²SCAN": -18.2}}, "r²SCAN+rVV10's_in_each_cell": {"25 °C": [-17.3, -24.1, -28.8, -22.2, -28.8], "200 °C": [-16.2, -20.7, -23.8, -19.4, -23.7], "400 °C": [-15.6, -19.0, -21.2, -17.9, -21.0], "900 °C": [-14.9, -17.1, -18.4, -16.2, -18.2]}}, "by_cell": {"cell 1": {"search": "The potential tried 71 windows and relaxed 16 hops among 24 sites, in 17,615 force calls. The path repeats after 16.8 Å. DFT was run at 1 of its 3 tops, and at 0 of rival paths.", "highest_top": {"energy_above_the_free_gas_eV": {"r²SCAN+rVV10": 0.12, "rev-vdW-DF2": 0.29, "PBE0-D3(BJ)": 0.28, "r²SCAN": 0.34}, "r²SCAN+rVV10": {"it_is": "a converged saddle", "zero-point_energy_above_the_free_gas's_eV": 0.04, "gas's_wavenumbers_per_cm": [80, 100, 180, 230, 1620], "gas's_bonds_Å": [1.226], "nearest_contacts_Å": "O···O 2.65, O···B 2.66, O···O 2.70, O···O 2.73, O···O 2.77, O···O 2.97", "gas's_Bader_charge": -0.02, "gas's_share_of_its_free_spin": 0.99, "from_its_centre_to_the_untouched_film's_nearest_atom_Å": 2.49, "film's_largest_move_Å": "O 0.26", "film's_strain_energy_eV": 0.11, "film's_bonds_changed": "none", "gas's_atoms_from_its_centre_Å": "O 0.47 -0.30 -0.25; O -0.47 0.30 0.25", "film's_atoms_within_4_Å_of_that_centre": "B 0.19 -1.84 1.91; O -1.06 0.60 -2.40; O 0.18 2.51 -1.07; O 0.95 -0.84 2.43; O -1.17 -1.75 1.84; Si -1.00 2.19 -2.09; O 0.01 -1.84 -2.74; B 1.32 2.98 -0.55; O 2.45 2.20 -0.52; O 0.37 1.81 2.79; O 0.78 -2.96 1.42; Si -1.04 -0.73 -3.30; Si 1.07 0.46 3.37; O -2.40 2.70 -1.45"}}, "barrier_to_diffusion_eV": {"r²SCAN+rVV10": 0.42, "rev-vdW-DF2": 0.57, "PBE0-D3(BJ)": 0.53, "r²SCAN": 0.45}, "the_step_across_that_top_in_r²SCAN+rVV10": {"gas's_move_Å": 5.1, "film's_largest_move_Å": 0.1, "smallest_ring_found_that_the_gas_passes_through": "Si₇B₃O₁₀", "top_above_the_minima_on_its_two_sides,_at_the_relaxations'_settings_eV": [0.34, 0.4]}}, "cell 2": {"search": "The potential tried 72 windows and relaxed 23 hops among 18 sites, in 23,442 force calls. The path repeats after 12.0 Å. DFT was run at 2 of its 7 tops, and at 2 of rival paths.", "highest_top": {"energy_above_the_free_gas_eV": {"r²SCAN+rVV10": 0.48, "rev-vdW-DF2": 0.58, "PBE0-D3(BJ)": 0.72, "r²SCAN": 0.73}, "r²SCAN+rVV10": {"it_is": "a converged saddle", "zero-point_energy_above_the_free_gas's_eV": 0.04, "gas's_wavenumbers_per_cm": [100, 160, 210, 260, 1630], "gas's_bonds_Å": [1.224], "nearest_contacts_Å": "O···O 2.47, O···B 2.55, O···O 2.57, O···O 2.67, O···O 2.70, O···O 2.73", "gas's_Bader_charge": -0.05, "gas's_share_of_its_free_spin": 0.98, "from_its_centre_to_the_untouched_film's_nearest_atom_Å": 2.21, "film's_largest_move_Å": "O 0.54", "film's_strain_energy_eV": 0.31, "film's_bonds_changed": "none", "gas's_atoms_from_its_centre_Å": "O 0.49 0.23 -0.29; O -0.49 -0.23 0.29", "film's_atoms_within_4_Å_of_that_centre": "O 1.02 -0.22 2.24; O 0.34 -2.67 -0.41; O -2.39 0.25 -1.37; B 0.67 1.32 -2.59; O -1.48 2.58 -0.50; O -0.88 -1.55 -2.50; Si -2.69 1.50 -0.39; O -2.80 0.98 1.10; Si -1.63 -0.16 -2.74; O 1.72 0.47 -2.67; O 0.78 2.53 -1.96; O -0.55 0.97 -3.13; Si 0.30 0.84 3.22; Si -0.07 -2.82 -1.98; Si 2.01 -1.50 2.37; O -1.29 0.61 3.27; O 3.23 -1.06 -1.09; O 0.55 2.33 2.67; O 3.16 -1.42 1.24; O 1.15 -2.85 2.11; Si -0.46 3.44 -1.41; Si 0.44 -3.64 0.89; Si 3.22 0.06 -2.23; B 3.46 -1.87 -0.02; Si -2.62 1.32 2.66"}}, "barrier_to_diffusion_eV": {"r²SCAN+rVV10": 0.77, "rev-vdW-DF2": 0.83, "PBE0-D3(BJ)": 0.94, "r²SCAN": 0.84}, "the_step_across_that_top_in_r²SCAN+rVV10": {"gas's_move_Å": 7.1, "film's_largest_move_Å": 0.4, "smallest_ring_found_that_the_gas_passes_through": "Si₇O₇", "larger_ring_found_around_the_gas_at_the_top": "Si₆B₂O₈", "top_above_the_minima_on_its_two_sides,_at_the_relaxations'_settings_eV": [0.35, 0.71]}}, "cell 3": {"search": "The potential tried 72 windows and relaxed 22 hops among 34 sites, in 23,285 force calls. The path repeats after 11.7 Å. DFT was run at 1 of its 2 tops, and at 0 of rival paths.", "highest_top": {"energy_above_the_free_gas_eV": {"r²SCAN+rVV10": 0.74, "rev-vdW-DF2": 0.9, "PBE0-D3(BJ)": 0.96, "r²SCAN": 0.99}, "r²SCAN+rVV10": {"it_is": "a converged saddle", "zero-point_energy_above_the_free_gas's_eV": 0.05, "gas's_wavenumbers_per_cm": [120, 160, 250, 300, 1620], "gas's_bonds_Å": [1.225], "nearest_contacts_Å": "O···O 2.43, O···O 2.48, O···O 2.65, O···O 2.68, O···O 2.72, O···O 2.75", "gas's_Bader_charge": -0.04, "gas's_share_of_its_free_spin": 0.98, "from_its_centre_to_the_untouched_film's_nearest_atom_Å": 2.05, "film's_largest_move_Å": "O 0.41", "film's_strain_energy_eV": 0.4, "film's_bonds_changed": "none", "gas's_atoms_from_its_centre_Å": "O 0.15 0.01 -0.59; O -0.15 -0.01 0.59", "film's_atoms_within_4_Å_of_that_centre": "O -2.13 -1.22 -0.13; O 1.59 2.02 0.38; O 2.19 -0.01 1.40; O -0.16 -2.55 -1.35; O -0.51 2.60 -1.23; Si 0.27 2.93 0.14; B 2.33 1.32 1.29; Si -1.73 -2.24 -1.30; O 1.93 -1.54 -1.94; O -0.71 2.72 1.42; O -2.77 1.14 1.09; B 1.18 -2.60 -1.54; Si -3.29 -0.26 0.46; O 1.77 -2.53 1.49; Si 2.95 -1.42 1.38; O -2.49 1.28 -2.37; Si -1.26 2.27 -2.62; Si -2.25 2.46 1.85; O -2.19 -1.63 -2.73"}}, "barrier_to_diffusion_eV": {"r²SCAN+rVV10": 1.03, "rev-vdW-DF2": 1.17, "PBE0-D3(BJ)": 1.18, "r²SCAN": 1.1}, "the_step_across_that_top_in_r²SCAN+rVV10": {"gas's_move_Å": 4.9, "film's_largest_move_Å": 0.4, "smallest_ring_found_that_the_gas_passes_through": "Si₆B₂O₈", "top_above_the_minima_on_its_two_sides,_at_the_relaxations'_settings_eV": [0.25, 0.99]}}, "cell 4": {"search": "The potential tried 73 windows and relaxed 32 hops among 18 sites, in 25,262 force calls. The path repeats after 20.0 Å. DFT was run at 3 of its 10 tops, and at 2 of rival paths.", "highest_top": {"energy_above_the_free_gas_eV": {"r²SCAN+rVV10": 0.4, "rev-vdW-DF2": 0.65, "PBE0-D3(BJ)": 0.61, "r²SCAN": 0.66}, "r²SCAN+rVV10": {"zero-point_energy_above_the_free_gas's_eV": 0.04, "gas's_wavenumbers_per_cm": [110, 120, 230, 250, 1630], "gas's_bonds_Å": [1.224], "nearest_contacts_Å": "O···B 2.60, O···O 2.61, O···O 2.63, O···O 2.74, O···O 2.85, O···O 2.86", "gas's_Bader_charge": -0.03, "gas's_share_of_its_free_spin": 0.98, "from_its_centre_to_the_untouched_film's_nearest_atom_Å": 1.98, "film's_largest_move_Å": "O 0.61", "film's_strain_energy_eV": 0.34, "film's_bonds_changed": "none", "gas's_atoms_from_its_centre_Å": "O 0.23 -0.41 0.39; O -0.23 0.41 -0.39", "film's_atoms_within_4_Å_of_that_centre": "O 1.83 1.62 0.75; O -1.07 -2.16 -1.09; O -0.59 1.92 2.01; O -2.10 -1.58 1.23; O 1.05 -1.49 -2.36; Si -2.41 -1.75 -0.33; O 2.87 0.00 -1.08; B -2.42 0.58 -1.78; O -2.94 -0.33 -0.89; Si 3.01 0.59 0.44; Si 0.81 2.59 1.53; O -1.74 0.20 -2.91; O 2.98 -0.61 1.52; Si -0.21 -2.47 -2.41; Si 2.58 -1.37 -1.88; O -2.67 1.91 -1.62; O 0.46 3.80 0.51; O 2.91 -2.55 -0.85"}}, "barrier_to_diffusion_eV": {"r²SCAN+rVV10": 0.7, "rev-vdW-DF2": 0.93, "PBE0-D3(BJ)": 0.85, "r²SCAN": 0.77}, "the_step_across_that_top_in_r²SCAN+rVV10": {"gas's_move_Å": 6.4, "film's_largest_move_Å": 0.3, "smallest_ring_found_that_the_gas_passes_through": "Si₈O₈", "top_above_the_minima_on_its_two_sides,_at_the_relaxations'_settings_eV": [0.48, 0.73]}}, "cell 5": {"search": "The potential tried 71 windows and relaxed 16 hops among 24 sites, in 19,788 force calls. The path repeats after 11.5 Å. DFT was run at 2 of its 6 tops, and at 1 of rival paths.", "highest_top": {"energy_above_the_free_gas_eV": {"r²SCAN+rVV10": 0.76, "rev-vdW-DF2": 0.98, "PBE0-D3(BJ)": 0.94, "r²SCAN": 1.02}, "r²SCAN+rVV10": {"it_is": "a converged saddle", "zero-point_energy_above_the_free_gas's_eV": 0.05, "gas's_wavenumbers_per_cm": [80, 120, 260, 280, 1620], "gas's_bonds_Å": [1.225], "nearest_contacts_Å": "O···O 2.44, O···O 2.60, O···O 2.64, O···O 2.66, O···O 2.76, O···O 2.77", "gas's_Bader_charge": -0.04, "gas's_share_of_its_free_spin": 0.98, "from_its_centre_to_the_untouched_film's_nearest_atom_Å": 1.85, "film's_largest_move_Å": "O 0.63", "film's_strain_energy_eV": 0.45, "film's_bonds_changed": "none", "gas's_atoms_from_its_centre_Å": "O -0.42 0.07 0.44; O 0.42 -0.07 -0.44", "film's_atoms_within_4_Å_of_that_centre": "O -1.42 -1.86 -0.68; O 1.41 1.60 1.49; O -0.54 2.71 0.10; Si 1.09 2.59 0.25; O 1.83 2.06 -1.08; O 1.20 -2.71 -0.55; Si -0.27 -2.87 -1.18; O -0.20 -1.39 2.78; O -2.01 0.08 -2.42; Si -2.61 -1.06 -1.44; O -0.58 0.87 3.25; Si 0.83 1.62 2.99; O -3.48 -0.35 -0.27; B -0.73 -0.45 3.59; O 1.97 -2.58 1.94; O -0.13 -2.67 -2.77; Si 0.53 -2.82 2.64; Si 2.35 -3.18 0.49"}}, "barrier_to_diffusion_eV": {"r²SCAN+rVV10": 1.09, "rev-vdW-DF2": 1.25, "PBE0-D3(BJ)": 1.16, "r²SCAN": 1.13}, "the_step_across_that_top_in_r²SCAN+rVV10": {"gas's_move_Å": 5.2, "film's_largest_move_Å": 0.4, "smallest_ring_found_that_the_gas_passes_through": "Si₆B₂O₈", "larger_ring_found_around_the_gas_at_the_top": "Si₈B₂O₁₀", "top_above_the_minima_on_its_two_sides,_at_the_relaxations'_settings_eV": [0.48, 0.69]}}}, "run_times": ["r²SCAN+rVV10 relaxation and vibrations of the free gas, in VASP (2 atoms): 442 s on 16 vCPUs (AMD EPYC).", "single points in r²SCAN+rVV10, then rev-vdW-DF2, then r²SCAN, then PBE0-D3(BJ), in VASP, 16 runs (2 to 112 atoms): 340 to 2,836 s each on 16 vCPUs (AMD EPYC, Intel Xeon).", "r²SCAN+rVV10 relaxation of the film alone, in VASP, 9 runs (110 atoms): 258 to 868 s each on 16 vCPUs (AMD EPYC, Intel Xeon).", "the search for sites and paths with the learned potential PET-MAD-S 1.6, 5 runs (112 atoms): 2,624 to 4,247 s each on 16 vCPUs (AMD EPYC).", "r²SCAN+rVV10 relaxation of the gas at a site, in VASP, 19 runs (112 atoms): 427 to 1,558 s each on 16 vCPUs (AMD EPYC, Intel Xeon).", "r²SCAN+rVV10 search for the saddle at a top, in VASP, 14 runs (112 atoms): 678 to 1,705 s each on 16 vCPUs (AMD EPYC, Intel Xeon).", "r²SCAN+rVV10 relaxations from both sides of the highest top, in VASP, 5 runs (112 atoms): 1,783 to 3,937 s each on 16 vCPUs (AMD EPYC, Intel Xeon).", "single points in r²SCAN+rVV10, in VASP, 10 runs (110 atoms): 240 to 462 s each on 16 vCPUs (AMD EPYC, Intel Xeon).", "r²SCAN+rVV10 vibrations of the gas in the held film, in VASP, 10 runs (112 atoms): 1,173 to 2,188 s each on 16 vCPUs (AMD EPYC, Intel Xeon)."]}